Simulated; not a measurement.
{"formula": "Ta4Fe2C", "space_group": "Fd-3m", "property": "relaxed structure and formation energy", "method": {"name": "r²SCAN", "program": "our DFT code", "known_error": "On magnetic metals in our tests, it missed measured formation enthalpies by 0.08 eV per atom and volumes by 2% on average. Its competing phases and elements may have used any of our builds. Put on one zero, their energies agreed within 0.13 meV per atom in nine of ten, but about one magnetic run in fifty ended in another state."}, "notes": ["A learned potential took the relaxation's first steps, and DFT finished it. No distortion of lower symmetry was looked for, except any that an order of spins or orbitals brings, so the crystal may be unstable against one.", "The values with spin–orbit coupling rest on a further run, with no atom moved and the spins started along c. All the others leave it out. In our tests on six compounds, our DFT code and VASP differed by 0.01 eV per atom on average in the coupling's effect on the formation energy.", "The hull is built from a list of measured and predicted phases of these elements, in the same method. Most of those were relaxed by a learned potential and then loosely by DFT, which in a few left the potential's cell as it was.", "In our tests the cohesive energies of 22 transition metals missed by 0.4 eV per atom on average, and a compound carries its elements' errors in proportion.", "The states at the Fermi level are averaged over about 0.1 eV.", "A label such as Ta1 counts that element's sites, in the structure's order.", "Our list of phases has no other structure of this formula, so none was compared.", "r²SCAN puts the magnetic metals Cr, Fe and Co too low in energy beside many of their compounds, so one that has been made can seem unstable, most of all where that element is among its competing phases. In our tests, the formation energies of CoSb, Co₂P, Zr₂Co, HfCo₂, FeGe, FeSi and Cr₃Si lay about 0.1 to 0.2 eV per atom above measured ones, but those of Pt's alloys with Cr or Fe (CrPt₃, FePt, FePt₃ and Fe₃Pt) lay about as far below.", "r²SCAN can give a metal moments that are too large, or that the real one lacks, and can choose the wrong order."], "caution": "Some of these results are doubtful; see the notes after them.", "values": {"formation_energy_eV_per_atom": -0.323, "energy_above_hull_meV_per_atom": 29, "cohesive_energy_eV_per_atom": 7.29, "band_gap_eV": 0.0, "states_at_fermi_level_per_eV_per_atom": 0.55, "unenhanced_sommerfeld_coefficient_mJ_per_K2_per_mol_of_atoms": 1.29, "density_g_per_cm3": 14.11, "volume_Å3_per_atom": 14.25, "magnetic_order": "antiferromagnetic", "kind_of_order_is_decided_in_this_method": true, "net_moment_μB_per_formula_unit": 0.0, "formation_energy_with_spin_orbit_eV_per_atom": -0.333, "band_gap_with_spin_orbit_eV": 0.0, "states_at_fermi_level_with_spin_orbit_per_eV_per_atom": 0.57, "dimensions_of_bonding": 3, "is_polar": false, "nearest_neighbours_Å": {"Ta–C": 2.19, "Ta–Fe": 2.53}, "neighbours": {"Ta1": "6 Fe at 2.53 Å and 6 Ta at 3.02 Å [icosahedron]", "Ta2": "2 C at 2.19 Å (142° apart), 4 Fe (2 at 2.76 and 2 at 3.02 Å) and 10 Ta (2 at 3.02, 4 at 3.08 and 4 at 3.11 Å)", "Fe": "9 Ta (3 at 2.53, 3 at 2.76 and 3 at 3.02 Å) and 3 Fe at 2.77 Å", "C": "6 Ta at 2.19 Å [CTa₆ octahedron]"}, "lowest_mixture_of_other_formulas": [{"formula": "Ta2C", "space_group": "P-3m1", "share_of_atoms": 0.429, "formation_energy_eV_per_atom": -0.698, "structure_is_from": "the Materials Project"}, {"formula": "Ta7Fe6", "space_group": "R-3m", "share_of_atoms": 0.286, "formation_energy_eV_per_atom": -0.089, "structure_is_from": "the Materials Project"}, {"formula": "Ta6Fe7", "space_group": "R-3m", "share_of_atoms": 0.286, "formation_energy_eV_per_atom": -0.094, "structure_is_from": "the Materials Project"}], "energy_above_that_mixture_meV_per_atom": 29}, "structure": {"origin_choice": 2, "cell": {"a": 11.687}, "sites": [["Ta", "16c", 0, 0, 0], ["Ta", "48f", 0.4386, 0.125, 0.125], ["Fe", "32e", 0.2089, 0.2089, 0.2089], ["C", "16d", 0.5, 0.5, 0.5]], "relaxed_in": "r²SCAN", "before_relaxation": {"source": "a guess, made by putting other elements into another crystal's structure, and relaxing or resizing it with learned potentials", "space_group": "Fd-3m", "origin_choice": 2, "cell": {"a": 11.67}, "sites": [["Ta", "16c", 0, 0, 0], ["Ta", "48f", 0.4385, 0.125, 0.125], ["Fe", "32e", 0.2093, 0.2093, 0.2093], ["C", "16d", 0.5, 0.5, 0.5]]}}, "notes_on_the_results": {"notes": ["The formation energy is relative to bcc Ta, ferromagnetic bcc Fe and graphite.", "The relaxed crystal is itself among the listed phases, one built by analogy with a form of Ta₄Ni₂C.", "In its magnetic order, a distortion strains the crystal by up to 0.3% and shifts atoms by up to 0.02 Å, which is averaged out in the structure that is given."]}, "run_times": {"relaxation_and_ground_state": ["The learned potential PET-OMat, first guess at the structure, which DFT may not use (28 atoms): 11 s on 4 vCPUs (AMD EPYC).", "Our DFT code, r²SCAN single point, 2 runs (28 atoms): 11 s (5×5×5 k-mesh, light settings) and 26 s (3×3×3 k-mesh, spin-polarised) on 4 vCPUs (Intel Xeon).", "Our DFT code, r²SCAN single point, 28 runs (spin-polarised): from 14 s (28 atoms, 5×5×5 k-mesh, light settings) to 2.1 min (56 atoms, 108 k-points) on 16 vCPUs, summing to 25 min.", "Our DFT code, r²SCAN relaxation, 3 runs (spin-polarised): from 30 s (28 atoms, 5×5×5 k-mesh, 5 steps) to 3.2 min (56 atoms, 64 k-points, 6 steps) on 16 vCPUs (Intel Xeon), summing to 4.6 min.", "Our DFT code, r²SCAN single point, 2 runs (28 atoms, spin-polarised, light settings): 27 s (5×5×5 k-mesh) and 30 s (128 k-points) on 16 vCPUs (Intel Xeon).", "Our DFT code, r²SCAN single point with band energies (56 atoms, 108 k-points, bands at 90 k-points, spin-polarised): 4.9 min on 16 vCPUs (Intel Xeon).", "Our DFT code, r²SCAN single point with density of states (56 atoms, 24 k-points, 192-point k-mesh for the density of states, spin-polarised): 1.8 min on 16 vCPUs (Intel Xeon).", "Our DFT code, r²SCAN+SOC single point with density of states (56 atoms, 24 k-points, 192-point k-mesh for the density of states): 7.1 min on 16 vCPUs (Intel Xeon).", "Together these used 12 vCPU-hours."]}}